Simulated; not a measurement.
{"formula": "Ba9Ta2(N3)N9", "space_group": "P-1", "property": "effective masses", "method": {"name": "r²SCAN without spin–orbit coupling or phonons, as the bare bands' conductivity masses, averaged over each edge's carriers at 300 K", "program": "The DFT code and BoltzTraP2 26.3.1"}, "notes": ["A carrier's mass is the harmonic mean over directions.", "The distance to the next band is the least at one k-point, among the states within 0.1 eV of the edge.", "A density-of-states mass gives the effective density of states at 300 K, and can lie under the conductivity mass where a band isn't parabolic.", "Coordinates of k are in the reciprocal axes of the conventional cell.", "The remaining notes are on the crystal's structure and ground state.", "r²SCAN makes azides too stable beside N₂. So an azide can seem stable though the real one would release energy by giving off N₂.", "The gap in r²SCAN is typically 20 to 30% too narrow, by our tests."], "caution": "Some of these results are doubtful; see the notes after them.", "structure": {"cell": {"a": 8.075, "b": 9.689, "c": 12.735, "alpha": 76.99, "beta": 85.94, "gamma": 88.34}, "sites": [["Ba", "2i", 0.0118, 0.1652, 0.0863], ["Ba", "2i", 0.031, 0.8775, 0.3741], ["Ba", "2i", 0.0438, 0.5752, 0.2358], ["Ba", "2i", 0.2329, 0.8007, 0.6499], ["Ba", "2i", 0.2446, 0.4813, 0.4991], ["Ba", "2i", 0.3274, 0.9105, 0.1209], ["Ba", "2i", 0.4765, 0.2449, 0.1249], ["Ba", "2i", 0.4878, 0.4374, 0.7653], ["Ba", "2i", 0.4916, 0.1196, 0.6097], ["Ta", "2i", 0.2285, 0.1389, 0.84], ["Ta", "2i", 0.2375, 0.197, 0.3783], ["N", "2i", 0.0056, 0.8635, 0.116], ["N", "2i", 0.0491, 0.3227, 0.4084], ["N", "2i", 0.1787, 0.5739, 0.8868], ["N", "2i", 0.2281, 0.1216, 0.2469], ["N", "2i", 0.2319, 0.5524, 0.9728], ["N", "2i", 0.2368, 0.0305, 0.497], ["N", "2i", 0.2521, 0.2936, 0.7111], ["N", "2i", 0.2856, 0.69, 0.324], ["N", "2i", 0.2901, 0.535, 0.0572], ["N", "2i", 0.2927, 0.9559, 0.8038], ["N", "2i", 0.3569, 0.177, 0.9555], ["N", "2i", 0.4447, 0.2985, 0.378]], "relaxed_in": "r²SCAN", "starting_structure": "a calculated one from the Alexandria database"}, "values": {"electron_mass_mₑ": 5.3, "electron_masses_by_direction_mₑ": {"at 17° from the normal to the bc plane": 3.1, "at 19° from [1−11]": 6.9, "at 16° from b": 9.6}, "electron_density_of_states_mass_mₑ": 6.4, "effective_density_of_conduction_states_at_300_K_per_cm3": 4.1e+20, "conduction_bottom_at": "zone-boundary point k = (0, 0.5, 0.5)", "distance_to_the_next_conduction_band_eV": 0.0, "hole_mass_mₑ": 11, "hole_masses_by_direction_mₑ": {"at 14° from [10−1]": 6.5, "at 18° from [1−11]": 13, "at 13° from b": 21}, "hole_density_of_states_mass_mₑ": 7.9, "effective_density_of_valence_states_at_300_K_per_cm3": 5.5e+20, "valence_top_at": "near k = (0.13, 0.28, 0.43)", "distance_to_the_next_valence_band_eV": 0.0}, "ground_state": {"method": "r²SCAN", "program": "dft", "energy_above_hull_meV_per_atom": 44, "magnetic_order": "none"}, "notes_on_the_results": {"notes": ["HSE06 puts the conduction bottom at Γ, so the electrons' masses may differ from these."], "on_the_method": {"known_error": "We have no test on bands as narrow as its electrons' and holes', whose masses depend strongly on the functional, and whose real carriers often hop as small polarons."}}, "run_times": {"this_property": ["r²SCAN single point with band energies, 6 runs (46 atoms, 12 k-points): from 8 s (bands at 2 k-points) to 2.7 min (bands at 180 k-points) on 16 vCPUs, summing to 8.5 min.", "BoltzTraP2, band interpolation and Boltzmann transport (46 atoms, 16 bands, 459 irreducible k-points): 5 s on 4 vCPUs (Intel Xeon).", "Together these used 2.3 vCPU-hours."]}}